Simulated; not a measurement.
{"material": "ZrO2 with N on 3.12% of the anion sites and F on 3.12% of the anion sites, stress-free", "wanted": "its permittivity, stiffness and piezoelectric constants", "series": ["Fluorite oxides with 2 N on anion sites and 2 F on anion sites, in a cell of 32 formula units, stress-free: the host changes", "ZrO2 with n N on anion sites and n F on anion sites, in a cell of 32 formula units, stress-free: the number n changes", "ZrO2 with 2 N on anion sites and 2 X on anion sites, in a cell of 32 formula units, stress-free: the element X changes"], "method": "Plane-wave PAW DFT in our DFT code, at 0 K, in a neutral periodic cell of 32 formula units, Zr32O60N2F2, with a smooth cutoff centred at 570 eV (510 in HSE06). Structures were searched with the learned potential PET-MAD, and relaxed on the forces of r²SCAN+rVV10. Vacancies and guest anions are on the lowest sites that a search of each stress-free phase found. The search for the tetragonal phase leans against forms in which Hf and Zr lose their eighth bond, so such a form can lie lower. The cell's edges are relaxed and its angles held, but for the monoclinic one. Values in r²SCAN, PBEsol, LDA and HSE06 are each relaxed again in that functional, on its own lattice. Gaps are between the last filled and the first empty level on four k-points that include Γ, after a search for lower electronic states. Optical permittivities and Born charges are by perturbation theory, on k-points that our DFT code refines. The ions' harmonic response, the stiffness and the Berry phases are by finite differences on the k-point (¼, ¼, ¼), and in HSE06 on those four points.", "definitions": "Permittivities are relative and at fixed strain, stiffnesses are at fixed field, and piezoelectric constants are the proper ones. All are those of one domain, with no part from moving walls, hopping defects or a change of phase. Axes 1, 2 and 3 are x, y and z, which lie along or near each cell's a, b and c. In the polar phase a is the long axis, and c points along the polarisation as counted from the fluorite structure. The tetragonal phase has a cell like the fluorite's, and its fourfold axis is that of its largest shift, which is usually a. d33f is along c, with the plane across it clamped. A mean is a third of the trace. The effective polar frequency is that at which one vibration with all the Born charges' strength would give the ions' part of the permittivity. The shifts are means along axis 3, for a field or a strain along it, and linearity is tested only there. Coordinations are Hoppe's effective ones.", "known_errors": ["Mean errors of r²SCAN+rVV10 against measurements at room temperature, with marks that were set beforehand: monoclinic and polar fluorites' static permittivity, 17% on 4 values (mark 25%); bulk yttria-stabilised zirconia's static permittivity, 21% on 4 values (mark 20%) and 44% on 1 change with doping, which misses; doped tetragonal and cubic films' static permittivity, 41% on 6 values (mark 25%), which misses; yttria-stabilised zirconia's optical permittivity, 9% on 1 value (mark 10%).", "For HfO2 and its alloys alone, the sizes were off by these amounts: static permittivity −31 to +145% (8 values).", "For ZrO2 and its alloys alone, the sizes were off by these amounts: static permittivity −11 to +27% (6 values); optical permittivity +9% (1 value).", "Laboratories differ by up to about half on these permittivities. Stiffnesses, piezoelectric constants, strained films and uncompensated vacancies weren't checked against measurements.", "Against denser k-meshes, in one or two doped cells, the semilocal permittivities, stiffnesses and e33 moved by 0.2% at most, and the shears' e by under 2%, but the one k-point splits tetragonal HfO2's two equal principal values by up to 6%.", "In 16 polar cells VASP, along our DFT code's patterns of shifts, differed on average by 2.9% in the ions' part of ε33, 3.7% in e33 and 0.6% in C33.", "In 3 doped hafnias, the standard deviation between two or three quasi-random arrangements was 0 to 2% in the monoclinic phase's mean static permittivity, 1 to 5% in the polar one's, 18 to 39% in the tetragonal one's and 7 to 43% in e33.", "In 5 doped zirconias, the standard deviation between two or three quasi-random arrangements was 0 to 1% in the monoclinic phase's mean static permittivity, 1 to 10% in the polar one's, 2 to 7% in the tetragonal one's and 3 to 32% in e33."], "phases": {"polar orthorhombic (Pca2₁)": {"mean_static_permittivity": {"r²SCAN+rVV10": 24.5, "r²SCAN": 25.2, "PBEsol": 25.8, "LDA": 24.0, "HSE06": 24.2}, "static_permittivity_11_22_33": {"r²SCAN+rVV10": [21.2, 25.5, 26.6], "r²SCAN": [21.8, 26.4, 27.5], "PBEsol": [22.5, 27.3, 27.5], "LDA": [21.1, 25.4, 25.5], "HSE06": [20.9, 25.3, 26.5]}, "mean_optical_permittivity": {"r²SCAN+rVV10": 5.09, "r²SCAN": 5.07, "PBEsol": 5.55, "LDA": 5.53, "HSE06": 4.71}, "e33_C_per_m2": {"r²SCAN+rVV10": -1.34, "r²SCAN": -1.18, "PBEsol": -1.25, "LDA": -1.45, "HSE06": -1.13}, "e31_C_per_m2": {"r²SCAN+rVV10": -1.53, "r²SCAN": -1.79, "PBEsol": -1.44, "LDA": -1.09, "HSE06": -1.87}, "e32_C_per_m2": {"r²SCAN+rVV10": -1.73, "r²SCAN": -1.73, "PBEsol": -1.64, "LDA": -1.55, "HSE06": -1.65}, "e15_C_per_m2": {"r²SCAN+rVV10": -0.26, "r²SCAN": -0.31, "PBEsol": -0.26, "LDA": -0.18, "HSE06": -0.33}, "e24_C_per_m2": {"r²SCAN+rVV10": 0.66, "r²SCAN": 0.66, "PBEsol": 0.7, "LDA": 0.7, "HSE06": 0.58}, "d33_pm_per_V": {"r²SCAN+rVV10": -1.8, "r²SCAN": -1.2, "PBEsol": -1.7, "LDA": -2.5, "HSE06": -1.0}, "d31_pm_per_V": {"r²SCAN+rVV10": -2.4, "r²SCAN": -3.6, "PBEsol": -2.3, "LDA": -0.8, "HSE06": -4.1}, "d32_pm_per_V": {"r²SCAN+rVV10": -3.0, "r²SCAN": -2.8, "PBEsol": -2.9, "LDA": -2.7, "HSE06": -2.4}, "d15_pm_per_V": {"r²SCAN+rVV10": -2.9, "r²SCAN": -3.7, "PBEsol": -3.2, "LDA": -2.0, "HSE06": -4.0}, "d24_pm_per_V": {"r²SCAN+rVV10": 7.8, "r²SCAN": 8.0, "PBEsol": 8.8, "LDA": 8.4, "HSE06": 6.7}, "d33f_pm_per_V": {"r²SCAN+rVV10": -3.48, "r²SCAN": -3.06, "PBEsol": -3.35, "LDA": -3.74, "HSE06": -2.82}, "C11_C22_C33_GPa": {"r²SCAN+rVV10": [378, 387, 385], "r²SCAN": [358, 386, 387], "PBEsol": [367, 374, 373], "LDA": [403, 393, 386], "HSE06": [356, 401, 402]}, "C23_C13_C12_GPa": {"r²SCAN+rVV10": [130, 112, 147], "r²SCAN": [130, 104, 137], "PBEsol": [129, 113, 146], "LDA": [138, 129, 165], "HSE06": [133, 102, 136]}, "C44_C55_C66_GPa": {"r²SCAN+rVV10": [85, 88, 121], "r²SCAN": [83, 82, 117], "PBEsol": [79, 83, 116], "LDA": [84, 91, 125], "HSE06": [87, 82, 117]}, "Hill_bulk_and_shear_moduli_GPa": {"r²SCAN+rVV10": [214, 108], "r²SCAN": [208, 105], "PBEsol": [210, 102], "LDA": [227, 108], "HSE06": [210, 107]}, "gap_eV": {"r²SCAN+rVV10": 4.16, "r²SCAN": 4.18, "PBEsol": 3.68, "LDA": 3.67, "HSE06": 5.25}, "lattice_constants_A": {"r²SCAN+rVV10": [5.272, 5.069, 5.099], "r²SCAN": [5.287, 5.08, 5.113], "PBEsol": [5.258, 5.058, 5.086], "LDA": [5.214, 5.024, 5.047], "HSE06": [5.27, 5.065, 5.098]}, "what_explains_them_in_r²SCAN+rVV10": {"volume_per_cation_site_A3": 34.06, "density_g_per_cm3": 6.01, "by_element": {"Zr": {"coordination": 6.7, "bond_A": 2.149, "bader_charge_e": 2.68, "mean_born_charge_e": 5.34, "shift_against_O_pm_per_MV_per_cm": 0.89, "shift_against_O_pm_per_percent_of_strain": -1.05}, "O": {"coordination": 3.4, "bond_A": 2.146, "bader_charge_e": -1.35, "mean_born_charge_e": -2.68}, "N": {"coordination": 3.9, "bond_A": 2.12, "bader_charge_e": -1.67, "mean_born_charge_e": -3.25, "shift_against_O_pm_per_MV_per_cm": 0.53, "shift_against_O_pm_per_percent_of_strain": -0.81}, "F": {"coordination": 3.0, "bond_A": 2.259, "bader_charge_e": -0.82, "mean_born_charge_e": -1.62, "shift_against_O_pm_per_MV_per_cm": -0.63, "shift_against_O_pm_per_percent_of_strain": 0.5}}, "anions'_mean_polar_shift_A": 0.284, "vacancies'_and_guest_anions'_sites": [{"what": "N", "bonded_sites": ["Zr", "Zr", "Zr", "Zr"]}, {"what": "N", "bonded_sites": ["Zr", "Zr", "Zr", "Zr"]}, {"what": "F", "bonded_sites": ["Zr", "Zr", "Zr"]}, {"what": "F", "bonded_sites": ["Zr", "Zr", "Zr"]}], "effective_polar_frequency_per_cm": 310, "ions'_part_of_the_permittivity_33": {"linear": 21.6, "between fields of ±1 MV/cm": 21.6}, "with_the_ions_clamped": {"e33_C_per_m2": 0.62, "C33_GPa": 423}, "ions'_part_of_e33_C_per_m2": {"linear": -1.96, "between strains of ±0.5%": -1.96}}}, "tetragonal (P4₂/nmc)": {"mean_static_permittivity": {"r²SCAN+rVV10": 54.8, "r²SCAN": 62.7, "PBEsol": 59.9, "LDA": 41.9, "HSE06": 57.7}, "static_permittivity's_principal_values": {"r²SCAN+rVV10": [19.2, 63.1, 82.3], "r²SCAN": [19.1, 76.9, 92.1], "PBEsol": [20.7, 68.4, 90.7], "LDA": [21.2, 50.6, 54.1], "HSE06": [19.3, 67.8, 86.1]}, "mean_optical_permittivity": {"r²SCAN+rVV10": 5.13, "r²SCAN": 5.1, "PBEsol": 5.61, "LDA": 5.62, "HSE06": 4.75}, "Hill_bulk_and_shear_moduli_GPa": {"r²SCAN+rVV10": [187, 71]}, "gap_eV": {"r²SCAN+rVV10": 4.13, "r²SCAN": 4.15, "PBEsol": 3.62, "LDA": 3.56, "HSE06": 5.19}, "lattice_constants_A": {"r²SCAN+rVV10": [5.208, 5.093, 5.093], "r²SCAN": [5.235, 5.104, 5.104], "PBEsol": [5.187, 5.08, 5.08], "LDA": [5.119, 5.041, 5.041], "HSE06": [5.214, 5.088, 5.087]}, "share_of_Hf_and_Zr_with_eight_bonds_of_those_that_vacancies_allow": {"r²SCAN+rVV10": 0.94, "r²SCAN": 0.91, "PBEsol": 0.94, "LDA": 0.97, "HSE06": 0.91}, "what_explains_them_in_r²SCAN+rVV10": {"volume_per_cation_site_A3": 33.77, "density_g_per_cm3": 6.062, "by_element": {"Zr": {"coordination": 6.6, "bond_A": 2.155, "bader_charge_e": 2.69, "mean_born_charge_e": 5.4, "shift_against_O_pm_per_MV_per_cm": 2.52}, "O": {"coordination": 3.3, "bond_A": 2.155, "bader_charge_e": -1.35, "mean_born_charge_e": -2.71}, "N": {"coordination": 3.8, "bond_A": 2.114, "bader_charge_e": -1.69, "mean_born_charge_e": -3.36, "shift_against_O_pm_per_MV_per_cm": 1.99}, "F": {"coordination": 2.5, "bond_A": 2.214, "bader_charge_e": -0.81, "mean_born_charge_e": -1.66, "shift_against_O_pm_per_MV_per_cm": -1.03}}, "anions'_mean_tetragonal_shift_along_a_b_c_A": [0.26, 0.01, 0.0], "vacancies'_and_guest_anions'_sites": [{"what": "N", "bonded_sites": ["Zr", "Zr", "Zr", "Zr"]}, {"what": "N", "bonded_sites": ["Zr", "Zr", "Zr", "Zr"]}, {"what": "F", "bonded_sites": ["Zr", "Zr", "Zr", "Zr"]}, {"what": "F", "bonded_sites": ["Zr", "Zr", "Zr", "Zr"]}], "effective_polar_frequency_per_cm": 195, "ions'_part_of_the_permittivity_33": {"linear": 60.0, "between fields of ±1 MV/cm": 60.3}}}, "monoclinic (P2₁/c)": {"mean_static_permittivity": {"r²SCAN+rVV10": 19.5, "r²SCAN": 19.9, "PBEsol": 20.4, "LDA": 19.2, "HSE06": 19.1}, "static_permittivity's_principal_values": {"r²SCAN+rVV10": [16.3, 20.7, 21.5], "r²SCAN": [16.8, 21.0, 21.9], "PBEsol": [17.1, 21.5, 22.6], "LDA": [16.1, 20.3, 21.3], "HSE06": [16.4, 20.1, 20.9]}, "mean_optical_permittivity": {"r²SCAN+rVV10": 4.92, "r²SCAN": 4.89, "PBEsol": 5.34, "LDA": 5.33, "HSE06": 4.55}, "Hill_bulk_and_shear_moduli_GPa": {"r²SCAN+rVV10": [187, 92]}, "gap_eV": {"r²SCAN+rVV10": 3.92, "r²SCAN": 3.97, "PBEsol": 3.46, "LDA": 3.43, "HSE06": 5.02}, "lattice_constants_A": {"r²SCAN+rVV10": [5.312, 5.149, 5.223], "r²SCAN": [5.341, 5.17, 5.221], "PBEsol": [5.307, 5.145, 5.207], "LDA": [5.258, 5.104, 5.175], "HSE06": [5.327, 5.164, 5.198]}, "what_explains_them_in_r²SCAN+rVV10": {"angles_deg": [90.0, 90.0, 99.4], "volume_per_cation_site_A3": 35.24, "density_g_per_cm3": 5.81, "by_element": {"Zr": {"coordination": 6.7, "bond_A": 2.145, "bader_charge_e": 2.67, "mean_born_charge_e": 5.27, "shift_against_O_pm_per_MV_per_cm": 0.57}, "O": {"coordination": 3.4, "bond_A": 2.144, "bader_charge_e": -1.34, "mean_born_charge_e": -2.65}, "N": {"coordination": 3.9, "bond_A": 2.138, "bader_charge_e": -1.69, "mean_born_charge_e": -3.23, "shift_against_O_pm_per_MV_per_cm": 0.06}, "F": {"coordination": 2.9, "bond_A": 2.223, "bader_charge_e": -0.81, "mean_born_charge_e": -1.59, "shift_against_O_pm_per_MV_per_cm": -0.1}}, "vacancies'_and_guest_anions'_sites": [{"what": "N", "bonded_sites": ["Zr", "Zr", "Zr", "Zr"]}, {"what": "N", "bonded_sites": ["Zr", "Zr", "Zr", "Zr"]}, {"what": "F", "bonded_sites": ["Zr", "Zr", "Zr"]}, {"what": "F", "bonded_sites": ["Zr", "Zr", "Zr"]}], "effective_polar_frequency_per_cm": 351, "ions'_part_of_the_permittivity_33": {"linear": 15.6, "between fields of ±1 MV/cm": 15.6}}}}, "changes": {"from": "ZrO2, stress-free", "the polar phase's mean static permittivity": {"r²SCAN+rVV10": -0.5, "r²SCAN": -0.6, "PBEsol": -0.6, "LDA": -0.5, "HSE06": -0.6, "methods_agree_on_the_sign": "yes"}, "the polar phase's e33, in C/m²": {"r²SCAN+rVV10": 0.32, "r²SCAN": 0.3, "PBEsol": 0.31, "LDA": 0.33, "HSE06": 0.28, "methods_agree_on_the_sign": "yes"}, "the polar phase's d33 with its plane clamped, in pm/V": {"r²SCAN+rVV10": 0.95, "r²SCAN": 0.84, "PBEsol": 0.94, "LDA": 1.02, "HSE06": 0.74, "methods_agree_on_the_sign": "yes"}, "the tetragonal phase's mean static permittivity": {"r²SCAN+rVV10": 6.1, "r²SCAN": 5.9, "PBEsol": 8.4, "LDA": 1.7, "HSE06": 5.4, "methods_agree_on_the_sign": "yes"}, "the monoclinic phase's mean static permittivity": {"r²SCAN+rVV10": -0.3, "r²SCAN": -0.2, "PBEsol": -0.2, "LDA": -0.3, "HSE06": -0.1, "methods_agree_on_the_sign": "too close to tell"}}, "r²SCAN+rVV10_structure_of_the_polar_phase": {"cell_A": [[10.544, 0.0, 0.0], [0.0, 10.138, 0.0], [0.0, 0.0, 10.198]], "fractional_positions": {"Zr": "0.9837 0.9926 0.0000; 0.9841 0.9917 0.5009; 0.0156 0.7587 0.7500; 0.0130 0.7575 0.2500; 0.9846 0.4926 0.9982; 0.9853 0.4933 0.4995; 0.0070 0.2630 0.7458; 0.0149 0.2599 0.2504; 0.7656 0.9912 0.7507; 0.7649 0.9936 0.2495; 0.7346 0.7593 0.0011; 0.7349 0.7569 0.4982; 0.7625 0.4930 0.7490; 0.7646 0.4905 0.2484; 0.7320 0.2619 0.0010; 0.7327 0.2573 0.5001; 0.4847 0.9913 0.0005; 0.4850 0.9825 0.5081; 0.5151 0.7573 0.7513; 0.5155 0.7587 0.2489; 0.4875 0.4908 0.0004; 0.4841 0.4911 0.5032; 0.5147 0.2549 0.7495; 0.5253 0.2746 0.2439; 0.2741 0.9744 0.7436; 0.2569 0.9884 0.2457; 0.2347 0.7558 0.0013; 0.2368 0.7597 0.5002; 0.2658 0.4908 0.7500; 0.2665 0.4936 0.2533; 0.2373 0.2640 0.0088; 0.2355 0.2588 0.5007", "O": "0.8674 0.8573 0.8747; 0.8844 0.8554 0.6243; 0.8642 0.8585 0.3742; 0.8840 0.8578 0.1247; 0.9352 0.5889 0.8171; 0.8172 0.5899 0.5688; 0.9359 0.5912 0.3221; 0.8198 0.5935 0.0693; 0.8628 0.3584 0.8727; 0.8828 0.3572 0.6232; 0.8670 0.3544 0.3738; 0.8880 0.3576 0.1230; 0.9372 0.0923 0.8204; 0.8186 0.0918 0.5724; 0.9339 0.0920 0.3206; 0.8188 0.0927 0.0720; 0.6170 0.8955 0.8746; 0.6371 0.8918 0.6248; 0.6130 0.8937 0.3748; 0.6343 0.8949 0.1255; 0.6863 0.6593 0.8219; 0.5699 0.6563 0.5703; 0.6847 0.6622 0.3162; 0.5644 0.6648 0.0659; 0.6134 0.3919 0.8706; 0.6336 0.3909 0.6249; 0.6199 0.3981 0.3789; 0.6820 0.1574 0.8203; 0.5670 0.1561 0.5719; 0.6786 0.1585 0.3232; 0.5676 0.1557 0.0735; 0.3693 0.8507 0.8793; 0.3641 0.8648 0.3716; 0.3828 0.8587 0.1260; 0.4342 0.5864 0.8153; 0.3137 0.5850 0.5659; 0.4341 0.5921 0.3221; 0.3179 0.5903 0.0715; 0.3631 0.3537 0.8756; 0.3833 0.3544 0.6260; 0.3697 0.3547 0.3747; 0.3806 0.3562 0.1252; 0.4277 0.0897 0.8226; 0.3191 0.0925 0.5692; 0.3163 0.0918 0.0718; 0.1191 0.8951 0.8735; 0.1312 0.8944 0.6225; 0.1133 0.8937 0.3732; 0.1323 0.8932 0.1233; 0.1832 0.6576 0.8219; 0.0680 0.6595 0.5707; 0.1849 0.6625 0.3159; 0.0663 0.6601 0.0691; 0.1147 0.3850 0.8753; 0.1328 0.3925 0.6262; 0.1175 0.3940 0.3753; 0.1348 0.3966 0.1264; 0.0679 0.1596 0.5723; 0.1871 0.1598 0.3193; 0.0703 0.1593 0.0690", "N": "0.6329 0.3968 0.1239; 0.3831 0.8508 0.6257", "F": "0.4341 0.0920 0.3163; 0.1850 0.1580 0.8169"}}, "run_times": ["one phase's search with PET-MAD, and its r²SCAN+rVV10 relaxations in our DFT code, 6 runs (96 atoms): 558 to 4,435 s each on 8 vCPUs (Intel Xeon).", "r²SCAN+rVV10 relaxations and responses to fields and strains, for 3 phases, in our DFT code (96 atoms): 3,682 s on 16 vCPUs (AMD EPYC).", "the phases relaxed again in r²SCAN, in our DFT code, with steps from PET-MAD (96 atoms): 187 s on 8 vCPUs (Intel Xeon).", "r²SCAN relaxations and responses to fields and strains, for 3 phases, in our DFT code (96 atoms): 1,868 s on 16 vCPUs (AMD EPYC).", "the phases relaxed again in PBEsol, in our DFT code, with steps from PET-MAD (96 atoms): 132 s on 8 vCPUs (Intel Xeon).", "PBEsol relaxations and responses to fields and strains, for 3 phases, in our DFT code (96 atoms): 1,239 s on 16 vCPUs (AMD EPYC).", "the phases relaxed again in LDA, in our DFT code, with steps from PET-MAD (96 atoms): 121 s on 8 vCPUs (Intel Xeon).", "LDA relaxations and responses to fields and strains, for 3 phases, in our DFT code (96 atoms): 1,223 s on 16 vCPUs (AMD EPYC).", "HSE06 relaxations and responses to fields and strains, for 3 phases, in our DFT code (96 atoms): 333 s on one H100."]}